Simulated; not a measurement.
{"step": "Cu(P(CH3)3)(acac)* → Cu(acac)* + P(CH3)3*", "abbreviations": {"acac": "acetylacetonate, C5H7O2"}, "face": "θ-CuAl₂(001)", "about": "Part of a network of reactions for the thermal atomic layer deposition of CuAl2 on itself. The slab was cut from the crystal at rev-vdW-DF2's lattice (a = 6.044, c = 4.870 Å), and is 7.1 Å thick, with its lowest 55% of atoms held and Al outermost. In rev-vdW-DF2 it had the lowest surface energy of 29 endings of 9 low-index faces that aren't polar, each in its smallest cell, at chemical potentials midway between those of the film's equilibria with its two neighbouring solids. In rev-vdW-DF2's tests of this slab with Cl, CO and an adatom, a finer k-mesh than the energies' moved an energy of adsorption by up to 0.07 eV (5.8%), a wider cell (where the site was the same) by 0.02 eV (1.8%), and more held layers by 0.10 eV (8.0%), where the percentages are of those energies' mean size. The film is taken to be this form of the crystal, though it may grow in another, or be amorphous.", "method": "Plane-wave PAW DFT in our DFT code. rev-vdW-DF2 made the structures and vibrations, from starts that learned potentials proposed, and r²SCAN+rVV10, optB88-vdW and RPBE are single points on those structures. optB88-vdW is close kin to rev-vdW-DF2, so their agreement shows little, and RPBE has no dispersion, so it binds large fragments too weakly. A star marks what is adsorbed. Each fragment is alone in its cell on a clean face, where a film that grows is crowded and rough. Energies are electronic, with no zero-point energy unless they say so. The slab is Al80Cu30, with its lowest 60 atoms held, in a cell of 1.83 nm² by 25 Å, with a dipole correction. Its k-mesh is 2×2 shifted for structures and 3×3 for energies, which are extrapolated from a Gaussian smearing of 0.2 eV. Each energy had a search for lower electronic states. rev-vdW-DF2's also tested for a magnet, and the other methods have spin only where it found one. Wavenumbers are with the slab held still, so by the reduced mass the stretch of a bond to one of its atoms is too low, by up to about half where that atom is much the lighter. Reactants and products are each at their lowest found, and apart, from runs that aren't among those timed here. For a metal complex that any cycle doses, a whole silane, H2, O2, O3 and N2O, that is only among the forms in which it lands from the gas. Free molecules and solids were relaxed in rev-vdW-DF2 too, in cells and meshes of their own, and each method has one cutoff for them and the slab. Atoms count as bonded within 1.22 times the sum of their covalent radii plus 0.1 Å, and hollows of different stacking aren't told apart.", "search": "The learned potential PET-MAD began 18 scans and 40 guesses with the bonds half made, and refined the lowest, which it also tried at 24 other places. Another learned potential climbed from 32 copies of the lowest tops. A second search began from a low pose of Cu(P(CH3)3)(acac)* that DFT had relaxed, and DFT also tried pulling that apart. DFT tried 4 of the lowest paths, and a lower one may exist. Moves between sites and conformers are taken to be faster than the step. One calculator jumped between all these structures, which is the likely cause of any warning on its trajectory's energy.", "known_errors": ["Against 15 barriers of small molecules on Ru, Rh, Ir and NiAl, derived from measurements (three are those of functionals that match molecular beams, one of them RPBE), the mean absolute error was 0.41 eV (46% of the mean size) in rev-vdW-DF2, 0.50 (55%) in r²SCAN+rVV10, 0.35 (39%) in optB88-vdW and 0.16 (18%) in RPBE. On average rev-vdW-DF2 put the 7 from the gas 0.56 eV (77%) too low, the 5 splittings on the surface 0.29 eV (31%) too low and the 3 recombinations 0.28 eV (22%) too high. In rev-vdW-DF2, 29 differences between them of over 0.2 eV (0.87 on average) were 58% off, and 86% had the right sign. So rev-vdW-DF2 missed our pass mark (0.2 eV and 25%, with differences under 50% off and 85% right in sign). RPBE met it. Trends between faces are barely tested. No measured case had a halogen, a precursor or a large ligand, or was on Mo or a silicide.", "In all 26 whole reactions that were checked against tabulated enthalpies (of metal halides, carbonyls and RuO₄), all four methods put the way from the gaseous precursor to the film too far uphill, by a mean 1.6 to 1.9 eV a molecule (47% to 57% of the mean size). Their spread doesn't show this error, and how it's shared among the steps is unknown.", "A random 162 steps were searched again on PET-MAD alone, about three times as hard and from another seed. In rev-vdW-DF2 its top was over 0.1 eV lower (about 14% of a typical barrier) in 24, and that much higher in 11. Only 10 of the lower ones were converged saddles that lead to the products, and those were at most 0.5 eV lower.", "As a test of the program alone, VASP made r²SCAN+rVV10 single points on the same structures for 1099 steps of smaller fragments without spin. Its barriers differed from our DFT code's by a mean 0.004 eV (0.6% of their mean size), and by at most 0.03."], "outcome": "The top is a saddle that was converged on DFT's forces, with a negative curvature along its mode. DFT relaxations from its two sides gave the structures before and after it. Those could stop at 0.05 eV/Å, so either may be a shelf and no true minimum. The Cu–P distance is already 3.07 Å in the minimum before this saddle, which is past what counts as a bond. DFT also followed that first stretch, and its top lies 0.16 eV lower in rev-vdW-DF2.", "top_above_the_reactants_eV": {"rev-vdW-DF2": 0.67, "r²SCAN+rVV10": 0.85, "optB88-vdW": 0.61, "RPBE": 0.79, "range": "0.24 eV, 33% of their mean size (0.24 eV without RPBE)"}, "top_above_the_free_molecule_eV": {"rev-vdW-DF2": -3.05, "r²SCAN+rVV10": -3.12, "optB88-vdW": -3.38, "RPBE": -0.97, "range": "2.41 eV, 92% of their mean size (0.33 eV without RPBE)", "signs": "agree"}, "reaction_energy_eV": {"rev-vdW-DF2": 0.07, "r²SCAN+rVV10": 0.12, "optB88-vdW": 0.03, "RPBE": 0.08, "range": "0.09 eV, of values near zero (0.09 eV without RPBE)", "signs": "too near zero to tell"}, "rates": {"about": "By transition-state theory, at kT/h over the highest in free energy of the top and the two sides, with no tunnelling, diffusion or count of equivalent paths. Where two fragments meet, a constant is per site, and is to be multiplied by both coverages. The adsorbate's atoms vibrate harmonically on a rigid slab, with imaginary modes and those under 50 cm⁻¹ raised to that, which understates the entropy of what is loosely bound.", "°C": [200, 300, 400], "forward": {"rev-vdW-DF2_zero_point_change_to_the_top_eV": -0.03, "rev-vdW-DF2_prefactor_over_the_top_at_300_°C_per_s": "2.4e+12", "log10_rate_constant_per_s": {"rev-vdW-DF2": [5.5, 6.7, 7.6], "r²SCAN+rVV10": [3.5, 5.1, 6.2], "optB88-vdW": [6.2, 7.3, 8.0], "RPBE": [4.3, 5.7, 6.7], "range": [2.7, 2.2, 1.8], "range_without_RPBE": [2.7, 2.2, 1.8]}}, "backward": {"rev-vdW-DF2_zero_point_change_to_the_top_eV": -0.03, "rev-vdW-DF2_prefactor_over_the_top_at_300_°C_per_s": "3.1e+12", "log10_rate_constant_per_s": {"rev-vdW-DF2": [6.4, 7.5, 8.3], "r²SCAN+rVV10": [5.0, 6.3, 7.2], "optB88-vdW": [6.6, 7.6, 8.4], "RPBE": [5.2, 6.5, 7.4], "range": [1.6, 1.3, 1.2], "range_without_RPBE": [1.6, 1.3, 1.2]}}, "from_the_gas": {"about": "Of an ideal gas that is trapped at every collision, and then either leaves or takes this step, on 15 sites a nm².", "collisions_per_site_and_s_at_10_Pa": [5200.0, 4700.0, 4400.0], "log10_chance_per_collision": {"rev-vdW-DF2": [0.0, 0.0, 0.0], "r²SCAN+rVV10": [0.0, 0.0, 0.0], "optB88-vdW": [0.0, 0.0, 0.0], "RPBE": [0.0, -0.1, -0.8], "range": [0.0, 0.1, 0.8], "range_without_RPBE": [0.0, 0.0, 0.0]}}}, "in_rev-vdW-DF2": {"apart": {"Cu(P(CH3)3)(acac)*": "Cu to 3 Al; O to 1 Al; C to 1 Al; O to 2 Al", "Cu(acac)*": "Cu to 3 Al; O to 1 Al; C to 1 Al; O to 2 Al", "P(CH3)3*": "P to 1 Al"}, "along_the_path": {"before": {"eV_against_the_top_on_the_structures_mesh": -0.19, "parting_Cu1–P20_Å": 3.07, "bonded": "Cu to 3 Al; O to 1 Al; C to 1 Al; O to 2 Al; P to 1 Al"}, "top": {"eV_against_the_top_on_the_structures_mesh": 0.0, "parting_Cu1–P20_Å": 3.51, "bonded": "Cu to 3 Al; O to 1 Al; C to 1 Al; O to 2 Al; P to 1 Al"}, "after": {"eV_against_the_top_on_the_structures_mesh": -0.58, "parting_Cu1–P20_Å": 4.72, "bonded": "Cu to 3 Al; O to 1 Al; C to 1 Al; O to 2 Al; P to 1 Al"}}, "at_the_top": {"bonds_to_the_slab_Å": {"Cu1–Al(s)": [2.38, 2.39, 2.47], "O7–Al(s)": [1.85], "C10–Al(s)": [2.09], "O15–Al(s)": [1.86, 1.9], "P20–Al(s)": [2.93]}, "own_bonds_Å": {"C2–C6": 1.5, "Cu1–O7": 2.09, "C6–O7": 1.38, "C6–C8": 1.35, "C8–C10": 1.48, "C10–C11": 1.52, "C10–O15": 1.52, "C16–P20": 1.84, "P20–C21": 1.85, "P20–C25": 1.84}, "bader_charge_e": -3.34, "bader_charges_e": {"Cu1": -0.84, "C2": 0.03, "C6": 0.47, "O7": -1.31, "C8": -0.06, "C10": -0.18, "C11": 0.02, "O15": -1.43, "C16": -0.52, "P20": 1.29, "C21": -0.5, "C25": -0.51}, "work_function_eV": {"clean": 4.06, "with_it": 3.44}, "largest_move_of_a_slab_atom_Å": 0.74, "wavenumbers_cm-1": "53i 45 56 67 76 102 106 116 125 145 158 167 174 182 193 195 217 228 237 241 252 258 259 283 290 345 416 476 520 532 587 622 668 680 702 703 767 776 803 812 874 918 921 928 930 985 1008 1016 1055 1145 1173 1254 1259 1280 1295 1343 1354 1388 1396 1401 1403 1407 1411 1417 1420 1421 1426 1643 2873 2898 2918 2925 2926 2945 2957 2993 3002 3004 3006 3017 3018 3024 3030 3066", "structure_Å": "Cu1 0.00 0.00 1.66; C2 -1.67 -0.95 4.12; H3 -1.67 0.07 3.67; H4 -2.52 -1.03 4.80; H5 -0.74 -1.05 4.70; C6 -1.73 -1.98 3.04; O7 -0.68 -1.91 2.15; C8 -2.72 -2.89 2.92; H9 -3.52 -2.84 3.67; C10 -2.89 -4.00 1.96; C11 -3.26 -5.27 2.71; H12 -4.21 -5.12 3.25; H13 -3.41 -6.13 2.03; H14 -2.48 -5.53 3.44; O15 -1.59 -4.28 1.22; C16 2.68 -1.87 3.63; H17 3.14 -2.75 3.15; H18 2.93 -1.88 4.70; H19 1.59 -1.96 3.50; P20 3.30 -0.34 2.81; C21 5.05 -0.36 3.40; H22 5.10 -0.48 4.49; H23 5.59 -1.19 2.92; H24 5.55 0.58 3.11; C25 2.61 1.00 3.87; H26 2.99 1.97 3.52; H27 1.51 1.02 3.77; H28 2.88 0.85 4.92; Al(s) 0.68 1.99 0.38; Al(s) -1.84 0.39 0.20; Al(s) 1.82 -0.77 0.32; Al(s) -0.83 -2.71 0.49; Al(s) -4.09 -3.47 0.33; Al(s) -1.77 -5.55 -0.13"}}, "notes": ["Whatever has over nine atoms other than H is in a wider cell than the rest. Each energy is taken against its own cell's clean slab."], "doubts": ["Some of these results are doubtful; see the notes after them."], "notes_on_the_results": {"doubts": ["Cu(acac)* moves distant atoms of the slab by up to 0.51 Å, so its energy may include a change of the face itself."]}, "run_times": ["a search for a fragment's poses with the learned potential PET-MAD (138 atoms): 2,880 s on 16 vCPUs (AMD EPYC).", "a search for a step's saddles with the learned potential PET-MAD, 2 runs (138 atoms): 1,497 to 1,744 s each on 16 vCPUs (AMD EPYC).", "rev-vdW-DF2 search for a saddle and its ends in our DFT code, with the learned potential PET-MAD choosing the steps, 7 runs (138 atoms): 756 to 7,217 s each on 16 vCPUs (AMD EPYC, Intel Xeon).", "rev-vdW-DF2 relaxation of a slab in our DFT code (110 atoms): 31 s on 16 vCPUs (AMD EPYC).", "rev-vdW-DF2 single point on a slab in our DFT code, with a search for lower electronic states, 3 runs (110 to 138 atoms): 31 to 687 s each on 16 vCPUs (AMD EPYC, Intel Xeon).", "r²SCAN+rVV10 single point on a slab in our DFT code, with a search for lower electronic states, 2 runs (110 to 138 atoms): 165 to 776 s each on 16 vCPUs (AMD EPYC, Intel Xeon).", "optB88-vdW single point on a slab in our DFT code, with a search for lower electronic states, 2 runs (110 to 138 atoms): 66 to 113 s each on 16 vCPUs (AMD EPYC, Intel Xeon).", "RPBE single point on a slab in our DFT code, with a search for lower electronic states, 2 runs (110 to 138 atoms): 41 to 69 s each on 16 vCPUs (AMD EPYC).", "searches for saddles and their ends with a learned potential, and not DFT (138 atoms): 36 s on one shared H100.", "rev-vdW-DF2 force constants of an adsorbate by finite differences in our DFT code, 5 runs (138 atoms): 877 to 3,647 s each on 16 vCPUs (AMD EPYC, Intel Xeon)."]}